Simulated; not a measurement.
{"property": "core-level binding energies and their shifts (XPS)", "surface": "bare Cu(111)", "species": "Mo(NtBu)2(NMe2)2 (bis(tert-butylimido)bis(dimethylamido)molybdenum), adsorbed whole. 3 of its N are each bonded to 1 Cu of the surface.", "structure_from": "r²SCAN+rVV10 in our DFT code relaxed it, after a search with a learned potential. It's the lowest structure found in which the adsorbate stays whole, and its reactions, which may lead lower, weren't searched for. In that functional it lies at -1.97 eV from the clean slab and the free adsorbate.", "series": ["Core levels after adsorption of compounds of Mo on bare Cu(111), changing the ligands", "Core levels after adsorption of Mo(NtBu)2(NMe2)2 on the close-packed faces of bare metals, changing the metal", "Core levels after adsorption of Mo(NtBu)2(NMe2)2 on the metals, nitrides and oxides that meet in selective deposition, changing the surface"], "slab": "The slab was cut from the bulk crystal, with 4 atomic layers. The lowest 2 are held at the bulk's places. Its pattern was then repeated in a wider cell. Here its cell has 108 Cu, Mo, 12 C, 4 N and 30 H in all, on 1.48 nm², which makes 0.67 of the added species per nm².", "definition": "A binding energy is the energy that takes one electron out of that atom's core shell, with the other electrons relaxed and the nuclei held, as in the main line of an X-ray photoelectron spectrum (XPS). It counts from the Fermi level. For a shift from a gas, the clean face's work function is added. A shift is this line less the other, so that a positive one is a higher binding energy. Its initial-state part is the change in the depth of the shell's Kohn–Sham level without a hole, and its final-state part is the rest, which is negative where the hole is better screened. Satellites, multiplets and vibrations are left out.", "method": "Plane-wave PAW DFT in VASP 6.6.1, in r²SCAN, RPBE and PBEsol, all on that one structure, with a cutoff of 450 eV, real-space projectors, Gaussian smearing of 0.15 eV, a shifted 3×3 mesh, and the Coulomb kernel cut off across the vacuum. The PAW files are Cu, Mo_sv, C, N_GW and H. Each energy is the difference of two self-consistent total energies, with and without the hole (ΔSCF). The hole is spherical and has no spin, and the rest of the core is frozen. The runs have no spin. The electron goes to the Fermi level. Our own classical correction, for a charge and its mirror image with the calculated dipole, takes out the repulsion of the hole's periodic images. Charges are Bader's, from critic2, and count the hole's own. They're only a rough guide to a shift, since a hole makes its atom's basin swell, and the border between two atoms of one element moves easily. So a species' gain of Bader electrons overstates what the hole draws from the slab, most of all where its atom is bonded to the surface. A bond here is a distance within about 0.4 Å of the sum of two covalent radii.", "scale": "The calculation gives only differences, so each functional is made to match one measured line of each element, which no shift depends on: Mo 3d5/2 at 227.9 eV from the Fermi level in molybdenum (as given by the X-Ray Data Booklet); N 1s at 405.52 eV in NH3 gas (as given by Jana and Herbert, 2023); C 1s at 290.84 eV in CH4 gas (as given by Wang and Chong, 2025); Cu 2p3/2 at 932.7 eV from the Fermi level in copper (as given by the X-Ray Data Booklet).", "known_errors": "Our lab check was on faces of metals, clean and with atoms or small molecules. r²SCAN missed 19 measured shifts of the substrate's own top atoms by 0.07 eV on average, or 20% of their mean size (RPBE by 0.06 eV and PBEsol by 0.06 eV), and by 0.1 at most, and had the right sign in 15 of the 15 of 0.2 eV or more. It missed 34 binding energies by 0.20 eV on average, or 0.05% (RPBE by 0.26 eV and PBEsol by 0.27 eV), and by 0.7 at most. In a change of those from one species or surface to another it missed by 0.29 eV, or 23% of the changes' mean size. That met our own marks. It had no case like this one, with such a species on this sort of substrate, so these values' errors may be larger. A transition metal's own line in a compound is less sure: r²SCAN missed 6 measured shifts of Ti, Cr, Fe and Co between gases by 0.45 eV on average, or 18% (HSE06 by 0.30 eV). The scale of Mo is set in a metallic crystal, and carries over to other materials less well. On such scales r²SCAN's binding energies of gases were off from measurements by -0.1 to +0.1 eV for Sn, -1.2 to -0.3 eV for Ti, -1.1 to -0.3 eV for Cr, +0.3 to +0.4 eV for Fe and +0.2 to +0.9 eV for Co (at most 0.3%), and no other element was tested. A distance between such a line and another element's has that error too, and shifts between like compounds should be surer. On the molecules by which we chose the PAW files, r²SCAN's shifts differed on average from those of all-electron PySCF, whose whole core relaxes, by 0.17 eV for Mo (3%; 4 molecules; 0.04 eV in the final-state part alone), 0.04 eV for N (1%; 8 molecules; 0.02 eV in the final-state part alone), 0.05 eV for C (1%; 10 molecules; 0.03 eV in the final-state part alone) and 0.09 eV for Cu (16%; 3 molecules; 0.10 eV in the final-state part alone). In tests on Al, Cu or Ru, a line moved by 0.02 eV on average and 0.07 at most with the holes twice as far apart, at the same coverage (6 holes, in PBEsol); by 0.01 eV on average and 0.02 at most with a finer k-mesh (6 holes, in PBEsol); by 0.04 eV on average and 0.14 at most with a cutoff of 600 eV and exact projectors (6 holes, in r²SCAN). At the top of a tall species the holes' distance moved one by 0.11 eV. No thicker slab of a metal was tested. No shift of a surface species from a free molecule was checked against measurements, and such a one also has the error of the face's vacuum level. The lines are for this coverage, and include the field of the species in the other cells. In three PBEsol tests outside metals, a quarter of the coverage moved a line by 0.14 to 0.37 eV, or 14 to 27% of the species' change to the vacuum level. A line also depends on its structure: bonds 0.02 Å shorter moved one molecule's Hf 4f by 0.22 eV.", "substrate": {"about": "Its own lines are of a hole in a supercell of 64 atoms of the bulk crystal, at the slab's calculated lattice. The scales' crystals have lattices of their own, so even a pure metal's line can differ a little from the one that sets its scale.", "binding_energy_eV": {"Cu 2p3/2": {"r²SCAN": 932.8, "RPBE": 932.81, "PBEsol": 932.81}}, "clean_face's_work_function_eV": {"r²SCAN": 4.85, "RPBE": 4.61, "PBEsol": 4.92}, "work_function_with_the_species_in_r²SCAN_eV": 3.19}, "lines": [{"line": "Mo 3d5/2", "atom": "Mo1", "which_is": "Mo in Mo(NtBu)2(NMe2)2, bonded to 4 N", "atoms_like_it_with_itself": 1, "bond_lengths_ang": {"N": [1.75, 1.8, 2.06, 2.07]}, "height_over_the_clean_face's_outermost_heavy_atom_ang": 2.7, "binding_energy_eV": {"r²SCAN": 229.83, "RPBE": 229.67, "PBEsol": 229.61}, "shifts": [{"from": "free Mo(NtBu)2(NMe2)2's Mo bonded to 4 N", "eV": {"r²SCAN": -0.5, "RPBE": -0.59, "PBEsol": -0.31}, "initial-state_part_in_r²SCAN_eV": 1.99, "final-state_part_in_r²SCAN_eV": -2.49}], "in_r²SCAN": {"bader_charge_without_and_with_the_hole_e": [2.06, 1.6], "species'_gain_of_bader_electrons_with_the_hole": 1.02, "correction_for_the_hole's_images_already_included_eV": 0.0}}, {"line": "N 1s", "atom": "N2", "which_is": "N in Mo(NtBu)2(NMe2)2, bonded to 2 C and Mo, and to Cu of the surface", "atoms_like_it_with_itself": 2, "bond_lengths_ang": {"C": [1.46, 1.47], "Mo": [2.07], "surface Cu": [2.09]}, "height_over_the_clean_face's_outermost_heavy_atom_ang": 2.3, "binding_energy_eV": {"r²SCAN": 398.58, "RPBE": 398.63, "PBEsol": 398.75}, "shifts": [{"from": "free Mo(NtBu)2(NMe2)2's N bonded to 2 C and Mo", "eV": {"r²SCAN": 0.36, "RPBE": 0.24, "PBEsol": 0.43}, "initial-state_part_in_r²SCAN_eV": 2.43, "final-state_part_in_r²SCAN_eV": -2.07}], "in_r²SCAN": {"bader_charge_without_and_with_the_hole_e": [-1.18, -1.17], "species'_gain_of_bader_electrons_with_the_hole": 0.66, "correction_for_the_hole's_images_already_included_eV": -0.01}}, {"line": "C 1s", "atom": "C3", "which_is": "C in Mo(NtBu)2(NMe2)2, bonded to 3 H and N", "atoms_like_it_with_itself": 4, "bond_lengths_ang": {"H": [1.09, 1.1, 1.1], "N": [1.47]}, "height_over_the_clean_face's_outermost_heavy_atom_ang": 2.8, "binding_energy_eV": {"r²SCAN": 285.51, "RPBE": 285.5, "PBEsol": 285.41}, "shifts": [{"from": "free Mo(NtBu)2(NMe2)2's C bonded to 3 H and N", "eV": {"r²SCAN": -0.4, "RPBE": -0.57, "PBEsol": -0.4}, "initial-state_part_in_r²SCAN_eV": 1.72, "final-state_part_in_r²SCAN_eV": -2.12}], "in_r²SCAN": {"bader_charge_without_and_with_the_hole_e": [0.28, -0.81], "species'_gain_of_bader_electrons_with_the_hole": 0.56, "correction_for_the_hole's_images_already_included_eV": -0.01}}, {"line": "N 1s", "atom": "N4", "which_is": "N in Mo(NtBu)2(NMe2)2, bonded to C and Mo, and to Cu of the surface", "atoms_like_it_with_itself": 1, "bond_lengths_ang": {"C": [1.47], "Mo": [1.8], "surface Cu": [2.22]}, "height_over_the_clean_face's_outermost_heavy_atom_ang": 2.6, "binding_energy_eV": {"r²SCAN": 397.55, "RPBE": 397.58, "PBEsol": 397.76}, "shifts": [{"from": "free Mo(NtBu)2(NMe2)2's N bonded to C and Mo", "eV": {"r²SCAN": 0.33, "RPBE": 0.2, "PBEsol": 0.4}, "initial-state_part_in_r²SCAN_eV": 2.42, "final-state_part_in_r²SCAN_eV": -2.09}], "in_r²SCAN": {"bader_charge_without_and_with_the_hole_e": [-1.1, -1.1], "species'_gain_of_bader_electrons_with_the_hole": 0.79, "correction_for_the_hole's_images_already_included_eV": -0.01}}, {"line": "N 1s", "atom": "N5", "which_is": "N in Mo(NtBu)2(NMe2)2, bonded to C and Mo", "atoms_like_it_with_itself": 1, "bond_lengths_ang": {"C": [1.44], "Mo": [1.75]}, "height_over_the_clean_face's_outermost_heavy_atom_ang": 4.4, "doubt": "The hole draws much of an electron from the slab, although it lies over 4 Å above the surface. That state may be weak in a spectrum, whose main line would then lie higher.", "binding_energy_eV": {"r²SCAN": 397.24, "RPBE": 397.25, "PBEsol": 397.46}, "shifts": [{"from": "free Mo(NtBu)2(NMe2)2's N bonded to C and Mo", "eV": {"r²SCAN": 0.02, "RPBE": -0.13, "PBEsol": 0.1}, "initial-state_part_in_r²SCAN_eV": 2.19, "final-state_part_in_r²SCAN_eV": -2.17}], "in_r²SCAN": {"bader_charge_without_and_with_the_hole_e": [-1.11, -1.11], "species'_gain_of_bader_electrons_with_the_hole": 0.89, "correction_for_the_hole's_images_already_included_eV": -0.01}}, {"line": "C 1s", "atom": "C6", "which_is": "C in Mo(NtBu)2(NMe2)2, bonded to N and 3 C", "atoms_like_it_with_itself": 2, "bond_lengths_ang": {"N": [1.47], "C": [1.53, 1.53, 1.53]}, "height_over_the_clean_face's_outermost_heavy_atom_ang": 3.4, "binding_energy_eV": {"r²SCAN": 286.24, "RPBE": 286.23, "PBEsol": 286.27}, "shifts": [{"from": "free Mo(NtBu)2(NMe2)2's C bonded to N and 3 C", "eV": {"r²SCAN": 0.1, "RPBE": -0.07, "PBEsol": 0.08}, "initial-state_part_in_r²SCAN_eV": 1.69, "final-state_part_in_r²SCAN_eV": -1.59}], "in_r²SCAN": {"bader_charge_without_and_with_the_hole_e": [0.4, -0.68], "species'_gain_of_bader_electrons_with_the_hole": 0.58, "range_of_the_like_atoms'_initial-state_shifts_from_this_one_eV": [0.0, 0.31], "correction_for_the_hole's_images_already_included_eV": -0.04}}, {"line": "C 1s", "atom": "C7", "which_is": "C in Mo(NtBu)2(NMe2)2, bonded to 3 H and C", "atoms_like_it_with_itself": 6, "bond_lengths_ang": {"H": [1.09, 1.09, 1.09], "C": [1.53]}, "height_over_the_clean_face's_outermost_heavy_atom_ang": 4.9, "doubt": "With a hole in every cell the work function is under 2 eV, so the species probably draws too many electrons. In one such test, putting the holes twice as far apart cut those by 30%, and the line by 0.11 eV. The hole draws much of an electron from the slab, although it lies over 4 Å above the surface. That state may be weak in a spectrum, whose main line would then lie higher.", "binding_energy_eV": {"r²SCAN": 285.23, "RPBE": 285.28, "PBEsol": 285.19}, "shifts": [{"from": "free Mo(NtBu)2(NMe2)2's C bonded to 3 H and C", "eV": {"r²SCAN": 0.2, "RPBE": 0.04, "PBEsol": 0.2}, "initial-state_part_in_r²SCAN_eV": 1.61, "final-state_part_in_r²SCAN_eV": -1.41}], "in_r²SCAN": {"bader_charge_without_and_with_the_hole_e": [0.0, -1.09], "species'_gain_of_bader_electrons_with_the_hole": 0.63, "range_of_the_like_atoms'_initial-state_shifts_from_this_one_eV": [-0.15, 0.32], "correction_for_the_hole's_images_already_included_eV": -0.1}}, {"line": "Cu 2p3/2", "atom": "Cu8", "which_is": "surface Cu bonded to 9 Cu, and to N of the species", "atoms_like_it_with_itself": 3, "bond_lengths_ang": {"Cu": "2.52 to 2.68", "species N": [2.1]}, "height_over_the_clean_face's_outermost_heavy_atom_ang": 0.3, "binding_energy_eV": {"r²SCAN": 932.68, "RPBE": 932.68, "PBEsol": 932.69}, "shifts": [{"from": "the substrate's own line", "eV": {"r²SCAN": -0.12, "RPBE": -0.13, "PBEsol": -0.12}, "initial-state_part_in_r²SCAN_eV": 0.04, "final-state_part_in_r²SCAN_eV": -0.16}], "in_r²SCAN": {"bader_charge_without_and_with_the_hole_e": [0.09, 0.58], "range_of_the_like_atoms'_initial-state_shifts_from_this_one_eV": [-0.3, 0.01], "correction_for_the_hole's_images_already_included_eV": 0.0}}], "agreement_of_the_functionals": {"shifts_whose_sign_they_agree_on": 5, "shifts_whose_sign_they_disagree_on": 0, "other_shifts_within_0.1_eV_of_zero_in_one_or_more": 3, "their_mean_span": "0.18 eV, or 69% of the shifts' mean size"}, "clean_face's_top_atoms'_binding_energies_in_r²SCAN_eV": ["Cu bonded to 9 Cu, 0.0 Å deep: 932.48", "Cu bonded to 12 Cu, 2.0 Å deep: 932.77"], "structure": {"about": "In Å, with z along the outward normal. The atoms with lines are numbered, and the rest of the species and the slab's nearest atoms follow.", "cell_ang": [[13.081, 0.0, 0.0], [-6.541, 11.329, 0.0], [0.0, 0.0, 24.0]], "atoms": ["Mo1 0.00 0.00 0.00", "N2 -1.98 -0.36 -0.48", "C3 2.66 1.30 0.05", "N4 0.92 -1.54 -0.18", "N5 -0.25 0.40 1.69", "C6 1.52 -2.58 0.67", "C7 1.56 -2.12 2.13", "Cu8 0.86 1.15 -2.48", "C 0.68 -3.86 0.57", "C 2.95 -2.85 0.23", "H 0.60 -4.19 -0.47", "H -0.32 -3.70 0.96", "H 1.16 -4.66 1.14", "H 3.54 -1.93 0.19", "H 3.44 -3.55 0.91", "H 2.97 -3.32 -0.77", "H 0.56 -1.91 2.50", "H 2.17 -1.22 2.23", "H 2.01 -2.91 2.74", "C 0.74 0.98 3.83", "C -0.56 0.85 3.03", "C -1.49 -0.17 3.70", "C -1.26 2.22 2.99", "H 1.24 0.01 3.92", "H 1.42 1.67 3.34", "H 0.52 1.35 4.83", "H -2.44 -0.24 3.17", "H -1.03 -1.16 3.73", "H -1.69 0.14 4.73", "H -0.61 2.98 2.56", "H -1.53 2.52 4.00", "H -2.17 2.17 2.39", "C 0.84 2.82 0.05", "N 1.30 1.53 -0.46", "H 1.41 3.64 -0.41", "H -0.22 2.99 -0.18", "H 0.98 2.87 1.13", "H 3.32 2.12 -0.26", "H 3.07 0.37 -0.35", "H 2.65 1.25 1.15", "C -2.87 0.68 0.02", "C -2.45 -1.66 0.03", "H -2.48 1.68 -0.21", "H -2.98 0.59 1.11", "H -3.86 0.60 -0.44", "H -1.85 -2.47 -0.37", "H -3.50 -1.82 -0.27", "H -2.40 -1.68 1.13", "Cu -1.42 -0.17 -2.48", "Cu 3.02 -2.71 -2.79", "Cu 0.85 -1.48 -2.39", "Cu -5.71 7.35 -2.78", "Cu -3.59 1.11 -2.81", "Cu 0.83 3.66 -2.81", "Cu 5.18 8.61 -2.80", "Cu 3.03 -0.18 -2.80", "Cu 3.04 2.38 -2.81", "Cu 0.10 -0.17 -4.52", "Cu -1.37 2.36 -2.78", "Cu -3.58 -1.44 -2.82", "Cu 0.11 2.32 -4.76", "Cu 2.25 1.09 -4.77", "Cu -3.53 6.10 -2.77", "Cu -1.34 7.37 -2.77", "Cu -5.73 -0.17 -2.76", "Cu 3.01 4.88 -2.76", "Cu 5.18 6.11 -2.76", "Cu -5.72 4.85 -2.76", "Cu 3.00 7.37 -2.77", "Cu -7.89 1.09 -2.77", "Cu -3.54 3.61 -2.76", "Cu -1.36 4.87 -2.76"]}, "run_times": ["the ground state of a slab in VASP, in PBEsol and then RPBE and then r²SCAN (155 atoms): 8,352 s on 16 vCPUs (Intel Xeon).", "a core hole of a slab in VASP, in PBEsol and then RPBE and then r²SCAN, 8 runs (155 atoms): 6,206 to 13,379 s each on 16 vCPUs (AMD EPYC, Intel Xeon)."]}